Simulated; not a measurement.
{"formula": "Ni5Ge", "space_group": "C2/m", "property": "surface energy and work function", "of": {"face": "(0 0 1)", "termination": "half a plane of Ge, with Ni at 0.79 Å beneath it as cut"}, "method": {"name": "r²SCAN on a slab", "program": "dft", "known_error": "In our r²SCAN tests on four faces of Fe and Ni, work functions were 0.25 to 1.0 eV too low, and Fe's mean surface energy matched measurement; other magnets' are untested."}, "notes": ["The slab was started in the crystal's magnetic order, and no other was tried at the face.", "The surface stress is rough: in our test on one face of a metal, it went from 0.8 to 1.9 N/m with the mesh and the thickness.", "The moments are sizes, for each element's outermost atoms, however deep those lie. Each is within a sphere whose radius is about 0.4 of its atom's shortest bond, so a change in that bond at the face changes the value by that alone.", "The cut leaves half of one plane on each side, and a face that ends in a whole plane can have very different values.", "The cut breaks 43.5 Ni–Ge (2.46 to 2.51 Å) and 29.0 Ni–Ni (2.51 Å) bonds per nm², for the two new faces together.", "The slab is bare and stoichiometric. A learned potential (PET-OMat) chose its cut and starting positions, from which r²SCAN relaxed it. A reconstruction may have been missed, and no other thickness was tried.", "The remaining notes are on the crystal's structure and ground state.", "r²SCAN can give a metal moments that are too large, or that the real one lacks, and can choose the wrong order."], "values": {"surface_energy_J_per_m2": 2.0, "work_function_eV": 4.72, "tensile_surface_stress_averaged_over_directions_N_per_m": 2.1, "outer_atoms_move_out_from_slab_middle_A": {"Ge": -0.2}, "moment_within_spheres_of_topmost_atoms_μB": {"Ni": {"least": 0.35, "greatest": 0.72}}, "their_moment_within_spheres_in_the_crystal_μB": {"Ni": 0.31}}, "structure": {"cell": {"a": 7.762, "b": 3.553, "c": 4.955, "beta": 107.41}, "sites": [["Ni", "2a", 0, 0, 0], ["Ni", "4i", 0.3324, 0, 0.6681], ["Ni", "4i", 0.3344, 0, 0.1627], ["Ge", "2c", 0, 0, 0.5]], "relaxed_in": "r²SCAN", "starting_structure": "a calculated one from the Alexandria database", "slab": {"atoms": 36, "thickness_A": 14.2, "surface_cell": {"a": 4.27, "b": 6.59, "gamma": 101.5}}}, "ground_state": {"method": "r²SCAN", "program": "dft", "energy_above_hull_meV_per_atom": 42, "magnetic_order": "ferromagnetic"}, "notes_on_the_results": {"notes": ["Another cut of this face gives 2.05 J/m², as the mean of its two sides."]}, "run_times": {"this_property": ["The learned potential PET-OMat, first guess at the structure, which DFT may not use (6 atoms): 11 s on 4 vCPUs (AMD EPYC).", "The learned potential PET-OMat, screening and relaxations of candidate slabs, 3 runs (at most 96 atoms): from 33 s (1 face) to 1.9 min (14 faces) on 16 vCPUs, summing to 3.6 min.", "r²SCAN relaxation in a fixed cell, 5 runs (spin-polarised, cell with vacuum, 4 steps): from 56 s (18 atoms, 121 k-points) to 3.1 min (36 atoms, 48 k-points) on 16 vCPUs (AMD EPYC), summing to 10 min.", "r²SCAN single point, 10 runs (spin-polarised): from 37 s (6 atoms, 3,584 k-points) to 4.0 min (36 atoms, 88 k-points, cell with vacuum) on 16 vCPUs (AMD EPYC), summing to 20 min.", "Together these used 9.0 vCPU-hours.", "These runs were for 5 cuts of its faces together."]}}